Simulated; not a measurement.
{"formula": "KAu(IO3)4", "space_group": "C2", "property": "point defect", "of": {"defect": "Sr on K's site"}, "method": {"name": "r²SCAN supercell at one k-point, searched from several starting structures in PBEsol, corrected for its size, and set against HSE06's band edges", "program": "VASP 6.6.1, with our DFT code for the band edges and the permittivity, and pydefect 0.10.1 for the correction"}, "notes": ["Charges from +1 to −1 were calculated, in a supercell of 72 atoms whose images lie 10.0 Å apart. There, at one mean-value k-point, away from Γ, VASP relaxed ten defect structures with PBEsol, and then, with r²SCAN, the best at each charge that the defect held. A relaxation stops, often at its first step in the second functional, once it is predicted to gain under 4 meV more in the first or 8 meV in the second, and that gain is counted. One that runs out of steps may have up to 50 meV left. The size correction (after Kumagai and Oba) uses a static permittivity of 6.8 to 11.2 by axis.", "Only the nearest neighbours are listed, so longer bonds may be left out.", "The remaining notes are on the crystal's structure and ground state.", "In our tests on compounds of Rh, Ir, Pd, Pt or Au with oxygen or a halogen, the gap in r²SCAN was typically 30 to 50% narrower than HSE06's, which may itself be too wide."], "caution": "Some of these results are doubtful; see the notes after them.", "values": {"stable_charges": null, "transition_levels": null, "formation_energy_with_fermi_level_at_valence_band_top_eV": null, "formation_energy_with_fermi_level_in_mid_gap_eV": null}, "structure": {"cell": {"a": 13.477, "b": 5.485, "c": 8.373, "beta": 108.96}, "sites": [["K", "2a", 0, -0.008, 0], ["Au", "2b", 0, 0.8187, 0.5], ["I", "4c", 0.1533, 0.506, 0.3423], ["I", "4c", 0.1786, 0.5553, 0.8341], ["O", "4c", 0.0263, 0.4297, 0.1983], ["O", "4c", 0.1029, 0.8366, 0.7308], ["O", "4c", 0.1177, 0.82, 0.4043], ["O", "4c", 0.15, 0.3466, 0.5291], ["O", "4c", 0.1984, 0.1473, 0.1888], ["O", "4c", 0.1962, 0.6819, 0.0409]], "relaxed_in": "r²SCAN", "starting_structure": "a calculated one from the Materials Project"}, "ground_state": {"method": "r²SCAN", "program": "our DFT code", "energy_above_hull_meV_per_atom": 0, "magnetic_order": "none"}, "notes_on_the_results": {"notes": ["The band edges are HSE06's, by our DFT code, 3.7 eV apart. Aligned by the mean electrostatic potential, HSE06's valence-band top lies 0.69 eV below r²SCAN's, and its conduction-band bottom 0.44 eV above r²SCAN's, whose gap is 2.61 eV with the supercell's settings. These values leave out spin–orbit coupling, which widens the ground state's gap by 0.02 eV. Unless it is said below, a deep level stays put while those edges move, so its depth changes by that edge's shift.", "The defect's levels aren't settled, since at a charge of −1 a run didn't finish or didn't settle.", "The study goes on without counting those runs of the defect, so none of the numbers below is settled. That leaves no calculated state at a charge of −1, though one there may be stable. It may lie far lower, so any formation energy below may be far too high, and any charge beyond those that were calculated is a guess. As the Fermi level rises through the gap, the defect's charge goes from +1 to 0. (+1/0) lies 2.48 eV above the valence-band top and 1.26 eV below the conduction-band bottom: its electron traps itself on a single Au (one with 4 O neighbours). That comes from the closed shell's own orbital, counted from the band edge, which avoids the self-interaction that spreads such a carrier. This level moves with that edge, so HSE06's shift is no part of its depth. In our tests an electron that spreads this far over its neighbours came out up to 1 eV deeper than in HSE06, where that charge often wasn't stable.", "At a charge of +1, it has 8 O at 2.64 to 3.11 Å, where K had 8 O at 2.76 to 3.12 Å. At a charge of 0 the defect has the trapped electron. 45% of its orbital is on one Au, with 40% in all on four O nearby. The Au's 4 bonds to O, of 1.98 to 2.01 Å, lengthen by 0.12 Å.", "Formation energy, not settled: 0.42 eV with the Fermi level in mid-gap (−1.45 eV at the valence-band top and 1.03 eV at the conduction-band bottom), with chemical potentials, counted from the elements at 0 K, of −8.52 eV for Sr and −4.46 eV for K, in equilibrium with solid K₂Au(IO₃)₅ from the Materials Project, solid Au₂O₃ from the Materials Project and solid Sr(IO₃)₂. By these energies the crystal can't form from I₂ and O₂ at 1000 K and 1 bar (−1.06 eV for I and −1.10 eV for O), so the growth that needs the least of those gases is taken, whether or not it is the best. Where the energy is below zero, the defect would form until it had moved the Fermi level.", "At a charge of 0 the defect can capture a hole from the valence-band top, which frees 2.48 eV. Its luminescence isn't settled, since its levels aren't, so these numbers are only for information. The atoms then move, by 4.2 amu^½ Å in mass-weighted distance, and give 0.94 eV to phonons, so the emission peaks at 1.54 eV. Of that relaxation, 0.25 eV is the correction for the cell's size, mostly for the ions' polarisation beyond it. The motion and its forces are only those within the cell. By the forces that set off that motion, the phonons' mean energy is 60 meV, and so the Huang–Rhys factor is 16. That makes the band 0.56 eV wide at half its height in the cold, and 0.62 eV at 300 K. The two states' parabolas cross 0.63 eV up, which is the classical barrier to capture without light. Any error in HSE06's gap passes into these energies.", "At a charge of −1 at least one starting structure didn't settle, or rearranged the whole cell, and is left out. At a charge of −1 the extra electrons spread widely from each of the search's usual starting structures that settled in PBEsol, whose conduction band lies too low. So four distorted starting structures were relaxed again at a k-point where that band lies 0.06 eV higher. None gave a settled structure with those electrons localised in the gap. A DX centre isn't ruled out.", "Another form of this crystal is 2 meV per atom lower, so this one may be unstable to a distortion that this supercell can't hold."], "on_the_method": {"known_error": "Twenty donors' levels were 0.15 eV from measured ones on average, but the seven deeper than 0.1 eV were 0.4 off and the worst 1.4; formation energies were 0.5 eV off for Schottky and Frenkel pairs, nearly all in halides, and a like calculation of neutral oxygen vacancies was 0.8 eV off."}}, "run_times": {"this_property": ["Our DFT code, r²SCAN single point (18 atoms, 36 k-points): 22 s on 4 vCPUs (Intel Xeon).", "Our DFT code, HSE06 single point with band energies (18 atoms, 36 k-points, bands at 3 k-points): 4.1 min on 16 vCPUs (Intel Xeon).", "Our DFT code, r²SCAN single point with band energies (18 atoms, 72 k-points, bands at 4 k-points): 38 s on 4 vCPUs (Intel Xeon).", "Our DFT code, r²SCAN DFPT Γ-point phonons, permittivity and Born charges with their ground state (18 atoms, 50 k-points, further k-points of its own for the field's response): 96 s on 16 vCPUs (Intel Xeon).", "pydefect, finite-size charge corrections, 12 runs: 2 to 3 s each on 4 vCPUs (AMD EPYC), summing to 29 s.", "Its runs, timed or not, include those on the perfect crystal, and any on an element, but not those behind its hull of competing phases."]}}